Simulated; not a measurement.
{"fragment": "CNC(CH2)NC", "formula": "C4H2N2", "covered_by": "N*, 4 in the cell, or 3.9 a nm²", "face": "Ru(0001)", "about": "Part of a network of reactions for the thermal atomic layer deposition of Ru on itself. The slab was cut from the crystal at rev-vdW-DF2's lattice (a = 2.711, c = 4.276 Å), and is 6.4 Å thick, with its lowest 50% of atoms held. In rev-vdW-DF2's tests of this slab with Cl, CO and an adatom, a finer k-mesh than the energies' moved an energy of adsorption by up to 0.01 eV (0.5%), a wider cell (where the site was the same) by 0.01 eV (0.6%), and more held layers by 0.07 eV (3.3%), where the percentages are of those energies' mean size.", "method": "Plane-wave PAW DFT in our DFT code. rev-vdW-DF2 made the structures and vibrations, from starts that learned potentials proposed, and r²SCAN+rVV10, optB88-vdW and RPBE are single points on those structures. optB88-vdW is close kin to rev-vdW-DF2, so their agreement shows little. RPBE has no dispersion, so it binds large fragments too weakly, to the slab and to each other. A star marks what is adsorbed. Energies are electronic, with no zero-point energy unless they say so. PET-MAD ran with D3 dispersion. The slab is Ru64, with its lowest 32 atoms held, in a cell of 1.02 nm² by 25 Å, with a dipole correction. Its k-mesh is 2×2 shifted for structures and 3×3 shifted for energies, which are extrapolated from a Gaussian smearing of 0.2 eV. Each energy had a search for lower electronic states. rev-vdW-DF2's also tested for a magnet, and the other methods have spin only where it found one. In a bond or a structure the slab's atoms are marked (s) and the layer's (l), and z is from the slab's highest atom under the layer alone. Atoms count as bonded within 1.22 times the sum of their covalent radii plus 0.1 Å, and hollows of different stacking aren't told apart. Wavenumbers are with the slab held still, so by the reduced mass the stretch of a bond to one of its atoms is too low, by up to about half where that atom is much the lighter. The layer is held still too, so the stretch of a heavy atom's bond to one of its light atoms can be several times too low. The layer's copies are spectators, and whatever the equation names is added to them. Every structure has that same count, which stay whole on the slab but are arranged anew, and its energy is taken against the layer alone, as its own search arranged it, which needn't be the lowest way. What is added can squeeze the spectators into the rest of a small cell, which can cost more than on a wide face at this coverage. Only a metal atom that is added, bare or in a complex, may bond to spectators, and not if one of its ligands is their like. Any other bond to one counts as another species, and so as another step. Whether such a layer would form, or last at a process's temperature, isn't tested here.", "the_layer_alone_in_rev-vdW-DF2": {"copies_by_their_bonds": {"N to 3 Ru": 4}}, "known_errors": ["Against 9 binding energies of H, O and small molecules on Ru, Rh and Ir, derived from measurements, the mean absolute error was 0.33 eV (29% of the mean size) in rev-vdW-DF2, 0.49 (43%) in r²SCAN+rVV10, 0.33 (29%) in optB88-vdW and 0.29 (25%) in RPBE. In rev-vdW-DF2, all of them were too strong. RPBE's error is mostly that of NH₃ and two alkanes, which it binds too weakly or not at all. In rev-vdW-DF2, 7 differences between them of over 0.2 eV (0.61 on average) were 25% off, and 100% had the right sign. So rev-vdW-DF2 missed our pass mark (0.2 eV and 25%, with differences under 50% off and 85% right in sign). Trends between faces are barely tested. No measured case had a halogen, a precursor or a large ligand, or was on Mo or a compound.", "That check is of clean faces. Among spectators only two values were checked, water's binding among O on Ru and CO's barrier to burning among O on Rh (with 0.44 of a layer, against the measured 0.5), and the mean absolute error was 0.18 eV (20% of the mean size) in rev-vdW-DF2, 0.33 (37%) in r²SCAN+rVV10, 0.18 (21%) in optB88-vdW and 0.27 (30%) in RPBE. These are too few for a pass.", "A lower arrangement may exist. A fragment that is no step's reactant has seldom had such a start.", "Of 161 random states and tops on covered faces, a search twice as long from another seed found one lower by over 0.1 eV for 29 (18%), by 1.12 eV at most, and only a higher one for 25. It found one for 1 of the 2 that had none.", "In 14 random cases with no spin in the narrower cells, VASP's r²SCAN+rVV10 gave the saddles' heights over their two ends within 0.008 eV of this program's on average (1.0% of their mean size), and 0.04 eV at worst."], "search": "The learned potential PET-MAD relaxed 56 starts, and then 48 changes to the lowest. Some were set aside, as it bonded to a spectator (1 start). Another learned potential relaxed the lowest again. DFT relaxed 5 of the proposed structures.", "reaction": "4 CH4(g) + 2 NH3(g) → CNC(CH2)NC* + 10 H2(g)", "its_energy_eV": {"covered": {"rev-vdW-DF2": 6.36, "r²SCAN+rVV10": 7.07, "optB88-vdW": 6.52, "RPBE": 8.59, "range": "2.23 eV, 31% of their mean size (0.71 eV without RPBE)", "signs": "agree"}, "clean": {"rev-vdW-DF2": 5.25, "r²SCAN+rVV10": 5.84, "optB88-vdW": 5.37, "RPBE": 7.41}}, "rise_from_the_clean_face_eV": {"rev-vdW-DF2": 1.12, "r²SCAN+rVV10": 1.23, "optB88-vdW": 1.14, "RPBE": 1.18, "range": "0.11 eV, 9% of their mean size (0.11 eV without RPBE)", "signs": "agree"}, "in_rev-vdW-DF2": {"bonded": "C to 3 Ru (×2); N to 1 Ru (×2); C to 1 Ru", "bonded_on_the_clean_face": "C to 3 Ru (×2); N to 1 Ru (×2); C to 1 Ru", "bonds_to_the_slab_Å": {"C1–Ru(s)": [2.02, 2.02, 2.11], "N2–Ru(s)": [2.17], "C4–Ru(s)": [2.26], "N7–Ru(s)": [2.17], "C8–Ru(s)": [2.01, 2.02, 2.11]}, "own_bonds_Å": {"C1–N2": 1.35, "N2–C3": 1.4, "C3–C4": 1.45, "C4–H5": 1.09, "C4–H6": 1.09, "C3–N7": 1.4, "N7–C8": 1.35}, "bader_charge_e": -1.23, "bader_charges_e": {"C1": 0.06, "N2": -1.03, "C3": 0.72, "C4": -0.13, "H5": 0.06, "H6": 0.06, "N7": -1.03, "C8": 0.06}, "work_function_eV": {"the_layer_alone": 5.59, "with_it": 5.56}, "wavenumbers_cm-1": "170 231 287 312 388 409 437 484 497 508 597 603 682 698 796 917 940 1147 1183 1220 1239 1401 3006 3092", "to_the_nearest_spectators_Å": ["H6–N(l) 3.51", "H5–N(l) 3.53", "C4–N(l) 3.93"], "structure_Å": "C1 0.00 0.00 1.30; N2 -1.04 -0.48 2.02; C3 -2.23 0.25 2.08; C4 -3.48 -0.47 2.21; H5 -3.38 -1.47 2.64; H6 -4.30 0.12 2.63; N7 -2.26 1.64 2.02; C8 -1.33 2.30 1.30; Ru(s) -1.33 -0.85 -0.10; Ru(s) 0.08 1.58 0.06; Ru(s) 1.36 -0.76 0.03; Ru(s) -3.95 -0.75 0.02; Ru(s) -2.73 1.58 -0.10; Ru(s) -1.31 3.87 0.03; N(l) -6.72 2.15 1.10; N(l) -2.83 -4.60 1.10; N(l) -6.73 -2.35 1.03"}, "run_times": ["a search for a fragment's layers with the learned potential PET-MAD (84 atoms): 798 s on 16 vCPUs (AMD EPYC).", "anneals by molecular dynamics, and relaxations with a learned potential, and not DFT (68 atoms): 113 s on one shared H100.", "relaxations with a learned potential, and not DFT, 2 runs (68 to 76 atoms): 1 to 2 s each on one shared H100.", "rev-vdW-DF2 relaxation of a slab in our DFT code, 10 runs (68 to 76 atoms): 31 to 206 s each on 16 vCPUs (AMD EPYC, Intel Xeon).", "rev-vdW-DF2 single point on a slab in our DFT code, with a search for lower electronic states, 4 runs (68 to 76 atoms): 24 to 377 s each on 16 vCPUs (AMD EPYC, Intel Xeon).", "a search for a fragment's poses with the learned potential PET-MAD (72 atoms): 233 s on 16 vCPUs (AMD EPYC).", "a search for a fragment's poses among spectators with the learned potential PET-MAD (76 atoms): 358 s on 16 vCPUs (Intel Xeon).", "r²SCAN+rVV10 single point on a slab in our DFT code, with a search for lower electronic states, 2 runs (68 to 76 atoms): 135 to 178 s each on 16 vCPUs (AMD EPYC).", "optB88-vdW single point on a slab in our DFT code, with a search for lower electronic states, 2 runs (68 to 76 atoms): 76 to 167 s each on 16 vCPUs (AMD EPYC, Intel Xeon).", "RPBE single point on a slab in our DFT code, with a search for lower electronic states, 2 runs (68 to 76 atoms): 40 to 46 s each on 16 vCPUs (AMD EPYC).", "rev-vdW-DF2 force constants of an adsorbate by finite differences in our DFT code, 2 runs (76 atoms): 404 to 574 s each on 16 vCPUs (AMD EPYC, Intel Xeon)."]}